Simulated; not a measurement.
{"formula": "BaCa2Ir", "space_group": "Cmcm", "property": "optical response and colour of a metal", "method": {"name": "r²SCAN+rVV10", "program": "dft", "known_error": "In our tests on 21 metals, its reflectance near 633 nm missed the measured one by 4 percentage points in the median, but by 19 to 28 in copper, TiN and AuAl₂, and in an earlier test by 38 in VN."}, "notes": ["The spectrum is that of independent particles, without local fields or spin–orbit coupling. The free electrons' damping isn't calculated, but taken as 0.1 eV. The transitions between bands are smeared by 0.1 eV, and their lifetimes, which would smooth peaks and dips, are left out.", "A reflectance is a flat surface's at normal incidence, and the colour is that of its mirror reflection in daylight. They and ε are means over polarisations. The film is free-standing and has that mean ε, and the sunlight is AM1.5G. The sphere is far smaller than the wavelength, and a value for a range is a mean over photon energy.", "Local fields would change ε most for light polarised perpendicular to its layers.", "The lowest plasmon is taken as the first energy at which ε₁ rises through zero with an ε₂ under 2, or under 5 if that zero is sharp. The strongest peak of energy loss can lie far higher. Over 8 eV ε₁ often grazes zero, so the plasmon can be many eV wide, and another zero could have counted. Its energy hasn't been tested against measurement."], "structure": {"cell": {"a": 4.215, "b": 13.174, "c": 9.417}, "sites": [["Ba", "4c", 0, 0.0773, 0.25], ["Ca", "8f", 0, 0.3386, 0.0712], ["Ir", "4c", 0, 0.7481, 0.25]], "relaxed_in": "r²SCAN+rVV10", "starting_structure": "a calculated one from the Alexandria database"}, "values": {"unscreened_plasma_energy_of_free_electrons_eV": 2.73, "least_unscreened_plasma_energy_over_polarisations_eV": 2.53, "polarisation_of_plasmon_and_onset": "along b", "lowest_plasmon_eV": 8.79, "interband_onset_eV": null, "reflectance_percent": {"450 nm": 44, "550 nm": 49, "633 nm": 50, "650 nm": 50}, "permittivity_at_633_nm": {"ε1": -0.97, "ε2": 15}, "interband_ε2": {"0.5 eV": 23, "0.75 eV": 23, "1 eV": 26, "1.25 eV": 17, "1.5 eV": 15, "2 eV": 14, "3 eV": 8.9, "5 eV": 3.6}, "plasmonic_quality_−ε1/ε2_at_633_nm": 0.06, "colour_CIELAB": {"L*": 75, "a*": -1, "b*": 5, "C*": 5}, "sunlight_absorbed_by_an_opaque_piece_percent": 50, "daylight_through_a_10_nm_film_percent": 34, "width_of_hyperbolic_range_eV": 0.0, "absorption_of_a_small_sphere_in_water_um2_per_um3": {"400 to 700 nm": 23, "700 to 1350 nm": 7.6}, "mean_interband_ε2_from_800_to_2500_nm": 21}, "ground_state": {"method": "r²SCAN+rVV10", "program": "dft", "energy_above_hull_meV_per_atom": 44, "magnetic_order": "none"}, "notes_on_the_results": {"notes": ["The free electrons' plasma energy is 2.73 eV (2.8 along a, 2.8 along b and 2.5 along c). The plasmon is given for light polarised along b, where the crystal conducts best. That polarisation's ε₁ first rises through zero at 0.74 eV, but with an ε₂ of 26 that is too damped to count as a plasmon. The lowest zero that is sharp, or has little loss, is the plasmon at 8.79 eV.", "For light polarised along b, the ε₂ of the transitions between bands is already over 1 at 0.3 eV, the lowest energy that is looked at, so no onset is given. A clear window, in which it stays under 1 just above the plasmon, is looked for only where the plasmon lies under 5 eV.", "At 633 nm, by axis, ε is 4.7 + 13i along a, −1.5 + 14i along b and −6.1 + 18i along c. Depending on the polarisation, it reflects 41% along a, 50% along b and 60% along c, a contrast of 18 points by the unrounded values.", "The absorption of a small sphere of it in water has no strong, clear peak between 0.5 and 5 eV, but rises to 116 μm² per μm³ by 5 eV. The sphere's plasmon needs ε₁ near −3.5 and a small ε₂.", "From 1.82 eV to 2.36 eV, ε₁ is negative for one polarisation and positive for another, and that is the widest of several such stretches. But to count as hyperbolic it has to be larger in size than ε₂ in both, and no such range is 0.05 eV wide. Within that stretch it comes nearest at 2.00 eV, where ε is 4.8 + 13i along a, −1.7 + 13i along b and −6.0 + 16i along c."]}, "run_times": {"this_property": ["r²SCAN+rVV10 single point with independent-particle optics (8 atoms, 240 k-points, 120-point k-mesh for the optics, 158 bands, k·p interpolation between the k-points): 1.7 min on 4 vCPUs (AMD EPYC)."]}}